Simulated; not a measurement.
{"formula": "C11H11BrS3Si", "space_group": "P-1", "property": "electric field gradients and quadrupole couplings", "method": {"name": "r²SCAN+rVV10", "program": "dft", "known_error": "In our tests on 74 crystals, 83 quadrupole couplings of various elements lay typically 10% from the measured ones, and within 25% four times in five, though small ones can be far off."}, "notes": ["The gradients are for atoms at rest. Vzz is the tensor's principal value of largest size. A coupling is the size of eQVzz/h, for the isotope's tabulated quadrupole moment Q (Stone, IAEA, INDC(NDS)-0833, 2021). A site's number counts its element's sites in the structure's order.", "Our tests had no ²H. Where water or a CH₃, NH₃ or NH₄ group turns, a measured coupling is an average, and can be far smaller.", "The remaining notes are on the crystal's structure and ground state.", "In a crystal of molecules, the gap in r²SCAN+rVV10 was typically 35 to 45% narrower than by G₀W₀ in our tests."], "caution": "Some of these results are doubtful; see the notes after them.", "structure": {"cell": {"a": 7.893, "b": 9.31, "c": 9.748, "alpha": 87.07, "beta": 80, "gamma": 68.42}, "sites": [["Si", "2i", 0.1378, 0.1928, 0.4281], ["C", "2i", 0.1123, 0.7257, 0.5864], ["C", "2i", 0.1646, 0.4558, 0.2653], ["C", "2i", 0.1729, 0.7486, 0.0224], ["C", "2i", 0.1756, 0.1461, 0.6117], ["C", "2i", 0.2344, 0.3428, 0.3588], ["C", "2i", 0.2469, 0.8433, 0.944], ["C", "2i", 0.2564, 0.015, 0.3161], ["C", "2i", 0.2826, 0.5376, 0.215], ["C", "2i", 0.2862, 0.6552, 0.1157], ["C", "2i", 0.4434, 0.4847, 0.274], ["C", "2i", 0.4487, 0.6846, 0.1036], ["H", "2i", 0.034, 0.4771, 0.2314], ["H", "2i", 0.1281, 0.7044, 0.6958], ["H", "2i", 0.1214, 0.2495, 0.6778], ["H", "2i", 0.1066, 0.0675, 0.656], ["H", "2i", 0.1797, 0.8066, 0.5476], ["H", "2i", 0.185, 0.6173, 0.5276], ["H", "2i", 0.1903, 0.924, 0.8654], ["H", "2i", 0.207, 0.9221, 0.3523], ["H", "2i", 0.2324, 0.04, 0.209], ["H", "2i", 0.3227, 0.0892, 0.617], ["H", "2i", 0.4059, 0.9699, 0.3137], ["S", "2i", 0.4028, 0.4237, 0.7862], ["S", "2i", 0.4473, 0.3378, 0.3881], ["S", "2i", 0.4612, 0.8208, 0.9814], ["Br", "2i", 0.054, 0.2654, 0.998]], "relaxed_in": "r²SCAN+rVV10", "starting_structure": "a measured one from the Crystallography Open Database"}, "values": {"sites": {"Si": {"Vzz_1e21_V_per_m2": 2.16, "asymmetry": 0.17}, "C1": {"Vzz_1e21_V_per_m2": -1.03, "asymmetry": 0.19}, "C2": {"Vzz_1e21_V_per_m2": 1.98, "asymmetry": 0.38}, "C3": {"Vzz_1e21_V_per_m2": 3.04, "asymmetry": 0.62}, "C4": {"Vzz_1e21_V_per_m2": -1.11, "asymmetry": 0.31}, "C5": {"Vzz_1e21_V_per_m2": -3.16, "asymmetry": 0.26}, "C6": {"Vzz_1e21_V_per_m2": -1.85, "asymmetry": 0.98}, "C7": {"Vzz_1e21_V_per_m2": -1.05, "asymmetry": 0.3}, "C8": {"Vzz_1e21_V_per_m2": 1.24, "asymmetry": 0.54}, "C9": {"Vzz_1e21_V_per_m2": 0.92, "asymmetry": 0.39}, "C10": {"Vzz_1e21_V_per_m2": 1.84, "asymmetry": 0.29}, "C11": {"Vzz_1e21_V_per_m2": 1.81, "asymmetry": 0.17}, "H1": {"Vzz_1e21_V_per_m2": 2.91, "asymmetry": 0.07, "isotope": "2H", "quadrupole_coupling_size_MHz": 0.201, "highest_NQR_line_MHz": 0.154}, "H2": {"Vzz_1e21_V_per_m2": 2.82, "asymmetry": 0.03, "isotope": "2H", "quadrupole_coupling_size_MHz": 0.195, "highest_NQR_line_MHz": 0.147}, "H3": {"Vzz_1e21_V_per_m2": 2.88, "asymmetry": 0.03, "isotope": "2H", "quadrupole_coupling_size_MHz": 0.199, "highest_NQR_line_MHz": 0.151}, "H4": {"Vzz_1e21_V_per_m2": 2.86, "asymmetry": 0.02, "isotope": "2H", "quadrupole_coupling_size_MHz": 0.198, "highest_NQR_line_MHz": 0.149}, "H5": {"Vzz_1e21_V_per_m2": 2.89, "asymmetry": 0.02, "isotope": "2H", "quadrupole_coupling_size_MHz": 0.2, "highest_NQR_line_MHz": 0.151}, "H6": {"Vzz_1e21_V_per_m2": 2.83, "asymmetry": 0.03, "isotope": "2H", "quadrupole_coupling_size_MHz": 0.196, "highest_NQR_line_MHz": 0.148}, "H7": {"Vzz_1e21_V_per_m2": 2.98, "asymmetry": 0.1, "isotope": "2H", "quadrupole_coupling_size_MHz": 0.206, "highest_NQR_line_MHz": 0.16}, "H8": {"Vzz_1e21_V_per_m2": 2.87, "asymmetry": 0.03, "isotope": "2H", "quadrupole_coupling_size_MHz": 0.198, "highest_NQR_line_MHz": 0.15}, "H9": {"Vzz_1e21_V_per_m2": 2.84, "asymmetry": 0.03, "isotope": "2H", "quadrupole_coupling_size_MHz": 0.196, "highest_NQR_line_MHz": 0.148}, "H10": {"Vzz_1e21_V_per_m2": 2.88, "asymmetry": 0.02, "isotope": "2H", "quadrupole_coupling_size_MHz": 0.199, "highest_NQR_line_MHz": 0.15}, "H11": {"Vzz_1e21_V_per_m2": 2.89, "asymmetry": 0.02, "isotope": "2H", "quadrupole_coupling_size_MHz": 0.2, "highest_NQR_line_MHz": 0.151}, "S1": {"Vzz_1e21_V_per_m2": 20.3, "asymmetry": 0.95, "isotope": "33S", "quadrupole_coupling_size_MHz": 34.1, "highest_NQR_line_MHz": 19.4}, "S2": {"Vzz_1e21_V_per_m2": 18.5, "asymmetry": 0.58, "isotope": "33S", "quadrupole_coupling_size_MHz": 31.1, "highest_NQR_line_MHz": 16.4}, "S3": {"Vzz_1e21_V_per_m2": 18.6, "asymmetry": 0.76, "isotope": "33S", "quadrupole_coupling_size_MHz": 31.2, "highest_NQR_line_MHz": 17.1}, "Br": {"Vzz_1e21_V_per_m2": 76.7, "asymmetry": 0.06, "Vzz_axis": "towards a neighbouring C", "isotope": "79Br", "quadrupole_coupling_size_MHz": 573, "highest_NQR_line_MHz": 287}}}, "ground_state": {"method": "r²SCAN+rVV10", "program": "dft", "energy_above_hull_meV_per_atom": 231, "magnetic_order": "none"}, "notes_on_the_results": {"notes": ["By Löwdin's projections, Br's p orbital along the axis of Vzz holds 1.19 electrons, and the two across it 1.94 each on average. These counts move charge from anions to cations, so they compare only between sites with like neighbours, and to about 0.03 electron. In our tests such counts followed large changes of a gradient, but not always those of about 10%.", "Where the asymmetry is near 1, Vzz's sign and axis say little.", "The remaining notes are on the crystal's structure and ground state.", "Its volume ends 7% smaller than in the measured structure from which it began. The calculation leaves out thermal and zero-point expansion."]}, "run_times": {"this_property": ["r²SCAN+rVV10 single point with electric field gradients (54 atoms, 60 k-points): 17 s on 16 vCPUs (AMD EPYC).", "r²SCAN+rVV10 single point (54 atoms, 60 k-points): 35 s on 16 vCPUs (AMD EPYC).", "Together these used 14 vCPU-minutes."]}}